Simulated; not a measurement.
{"formula": "NaScP2S6", "space_group": "Fdd2", "property": "band gap", "method": {"name": "HSE06, without phonons or spin–orbit coupling, but for the values that name the coupling", "program": "dft", "known_error": "In our tests on 150 semiconductors to which it gave 1 to 4 eV, HSE06 missed the measured gap by 0.3 eV on average, and was up to about 1 eV too narrow in ionic ones."}, "notes": ["HSE06's band edges were sought on its k-mesh, at points where the ground state's bands lie at or near their edges, and where its own levels pointed to a narrower gap. So a place that symmetry doesn't fix is usually taken from those bands, and is only rough.", "Coordinates of k are in the reciprocal axes of the conventional cell."], "structure": {"cell": {"a": 8.277, "b": 11.262, "c": 21.775}, "sites": [["Na", "8a", 0, 0, 0], ["Sc", "8a", 0, 0, 0.3351], ["P", "16b", 0.1093, 0.4421, 0.6731], ["S", "16b", -0.0024, 0.2712, 0.8489], ["S", "16b", 0.0259, 0.2356, 0.5026], ["S", "16b", 0.0258, 0.2733, 0.667]], "relaxed_in": "r²SCAN", "starting_structure": "a calculated one from the Open Quantum Materials Database"}, "values": {"band_gap_eV": 3.76, "gap_type": "indirect", "valence_top_at": "near k = (0, 0.93, 0)", "conduction_bottom_at": "Γ", "least_direct_gap_eV": 3.81, "least_direct_gap_at": "near k = (0, 0.77, 0)", "band_gap_with_spin_orbit_eV": 3.76}, "ground_state": {"method": "r²SCAN", "program": "dft", "energy_above_hull_meV_per_atom": 0, "band_gap_eV": 2.99, "magnetic_order": "none"}, "notes_on_the_results": {"notes": ["Spin–orbit coupling doesn't change the gap in r²SCAN on this structure, and so is taken not to change HSE06's."]}, "run_times": {"this_property": ["HSE06 single point with band energies (20 atoms, 24 k-points, bands at 3 k-points): 29 s on 32 vCPUs (AMD EPYC).", "r²SCAN+SOC single point with band energies (20 atoms, 24 k-points, with a search for the band edges over many further k-points): 83 s on 16 vCPUs (AMD EPYC).", "Together these used 38 vCPU-minutes.", "Of these, the runs added for a study of the band edges with spin–orbit coupling (methods run: r²SCAN+SOC) used 22 vCPU-minutes.", "A calculation may also rest on runs that weren't added for it."]}}